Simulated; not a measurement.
{"material": "amorphous Ge₁₉As₁₀Te₇₁", "family": "selector and phase-change alloys", "design": {"base": "Te", "second": "Ge", "second_percent": 19, "third": "As", "third_percent": 10, "fourth": null, "fourth_percent": 0}, "nominal_atomic_percent": {"As": 10.0, "Ge": 19.0, "Te": 71.0}, "method": "One cell of this glass, which learned potentials quenched from the melt and DFT then relaxed. One cell's values scatter about the glass's. The melts were cooled under a load, which was chosen to bring six trial glasses near their measured densities. So fast a quench leaves more disorder than a real glass has, and the composition may really crystallise or unmix. VASP then calculated the cells in r²SCAN+rVV10 at one k-point, without spin. A cell counts as relaxed if no force is over 0.15 eV/Å. A learned potential proposes how the ions follow a strain or a field, and directions in which it slides are pinned. That can leave one cell's modulus a fifth too high. The moduli are Voigt's averages, an upper bound. Neighbours are counted within 0.4 Å of the sum of their covalent radii but not across four-membered rings, and their means are over the atoms. The mean bond length averages each kind of bond's median. The formation energy is from the elements' crystals and molecules, whose runs had their own cutoff and k-meshes, with no correction. The electrons' responses are plain r²SCAN's. The spectrum is of independent electrons on a finer mesh, with the empty bands raised by HSE06's shift. Tauc's line is fitted where α is 100,000 to 400,000 per cm. The index is at 1550 nm, from that spectrum alone. The index leaves out the defects' absorption, below the Tauc gap or under 0.25 eV in r²SCAN. A nearly gapless cell's index can be a fifth from the others'.", "check_against_measurements": {"summary": "Against measurements on chalcogenide films and glasses, this method's mean error, and its root-mean-square error in a change, were: density 3% low and 4% (32 cases, and 1 with no value); Young's modulus 14% low and 20% (32 cases); index 7% high and 11% (18 cases); dielectric constant κ 4% high and 24% (8 cases, and 2 with no value); Tauc gap 22% low and 29% (27 cases). Over amorphous materials of all sorts, they were 1% high and 2% for 50 bond lengths, and 1% high and 13% for 53 coordination numbers. Between like materials the Tauc gap did no better than predicting no change. There were too few cases to judge dielectric constant κ. No formation energy or thermal conductivity was compared.", "properties": {"density": {"bar": "met", "least_change_taken_as_resolved": "10%"}, "Young's modulus": {"bar": "missed, with an error in a change of 20%, against a bar of 13% and 44% for predicting no change", "least_change_taken_as_resolved": "22%"}, "refractive index": {"bar": "missed, with an error in a change of 11%, against a bar of 3.5% and 22% for predicting no change", "least_change_taken_as_resolved": "13%"}, "mean bond length": {"bar": "missed, with an error in a change of 2.7% among films, against a bar of 2% and 22% for predicting no change", "least_change_taken_as_resolved": "4%"}, "mean coordination number": {"bar": "missed, with an error in a change of 13% (15% among films), against a bar of 10% and 69% for predicting no change", "least_change_taken_as_resolved": "17%"}}, "failed": {"Tauc gap, between like materials": "an error in a change of 29%, against a bar of 9% and 24% for predicting no change"}}, "atoms_in_the_cell": {"As": 10, "Ge": 19, "Te": 71}, "density_g_per_cm3": 5.436, "youngs_modulus_gpa": 20.065, "mean_coordination": 2.54, "mean_bond_length_angstrom": 2.674, "formation_energy_ev_per_atom": 0.084, "bulk_modulus_gpa": 16.572, "shear_modulus_gpa": 7.728, "failures": [], "structure_from_the_learned_potential": {"cubic_cell_side_angstrom": 14.935, "positions_angstrom": {"As": [[14.626, 6.379, 1.613], [7.033, 7.602, 11.659], [6.913, 1.994, 12.861], [12.036, 12.588, 9.213], [10.735, 2.05, 2.286], [9.102, 5.311, 8.29], [6.798, 8.855, 0.044], [5.16, 8.231, 13.181], [9.799, 12.828, 10.337], [6.591, 3.631, 10.944]], "Ge": [[7.52, 10.006, 11.403], [7.095, 13.778, 4.835], [8.287, 1.986, 1.564], [2.01, 4.731, 5.348], [0.204, 6.218, 9.972], [9.402, 2.024, 5.393], [7.114, 0.425, 8.219], [0.836, 3.559, 9.176], [12.757, 5.654, 8.99], [5.497, 0.068, 1.302], [10.924, 9.716, 4.179], [2.622, 1.263, 6.475], [12.878, 13.538, 12.702], [6.556, 10.505, 7.671], [13.284, 10.25, 1.817], [8.833, 3.509, 9.957], [0.825, 11.031, 1.535], [4.477, 7.541, 6.49], [4.013, 14.611, 12.703]], "Te": [[2.094, 0.326, 11.063], [13.139, 3.269, 10.22], [11.782, 11.986, 3.12], [12.834, 8.595, 7.646], [10.501, 10.024, 6.793], [0.169, 12.715, 7.391], [4.531, 10.16, 6.039], [13.157, 8.374, 3.743], [11.65, 1.727, 6.942], [1.713, 11.143, 4.007], [9.924, 10.203, 10.457], [4.188, 14.098, 6.734], [1.349, 12.048, 11.602], [9.555, 1.084, 9.409], [2.534, 9.208, 0.697], [7.27, 2.615, 6.648], [6.136, 1.78, 3.149], [9.195, 8.328, 2.76], [6.775, 9.163, 3.965], [0.478, 14.341, 3.41], [13.575, 0.641, 14.128], [5.798, 6.275, 4.687], [7.849, 14.631, 0.286], [14.023, 5.176, 12.237], [11.659, 13.704, 6.821], [1.881, 7.179, 6.417], [7.743, 8.193, 7.784], [2.937, 6.205, 11.003], [10.329, 13.231, 12.887], [2.291, 8.367, 3.476], [7.24, 11.919, 2.834], [10.537, 6.751, 10.048], [13.477, 14.398, 10.365], [2.962, 5.029, 2.848], [4.382, 5.849, 13.933], [2.414, 8.971, 11.241], [6.438, 14.53, 11.686], [5.459, 7.023, 8.861], [3.405, 12.144, 13.474], [9.539, 1.795, 13.092], [9.521, 4.076, 3.854], [0.749, 4.013, 1.418], [2.692, 12.619, 8.547], [0.447, 1.172, 7.847], [12.194, 7.501, 13.286], [8.267, 12.268, 6.851], [8.653, 7.445, 13.728], [3.685, 3.571, 7.153], [8.072, 4.167, 0.04], [10.127, 4.367, 12.038], [5.683, 11.203, 10.026], [13.992, 11.202, 13.248], [11.927, 3.552, 0.431], [5.211, 1.974, 9.497], [14.594, 10.307, 6.114], [14.764, 8.832, 10.194], [14.837, 7.618, 14.129], [1.641, 13.496, 0.882], [4.555, 12.662, 2.039], [13.332, 2.293, 4.538], [3.8, 1.332, 14.708], [2.342, 1.404, 3.854], [11.793, 14.583, 1.05], [7.204, 11.153, 13.739], [11.307, 4.949, 6.847], [9.57, 14.68, 4.142], [11.597, 9.995, 14.699], [14.278, 4.733, 5.315], [12.092, 5.885, 1.945], [6.087, 5.614, 1.307], [2.088, 3.067, 11.573]]}}, "structure_relaxed_by_dft": {"cubic_cell_side_angstrom": 15.063, "positions_angstrom": {"As": [[14.811, 6.452, 1.677], [7.123, 7.738, 11.669], [7.013, 2.118, 13.262], [12.166, 12.826, 9.291], [10.87, 2.012, 2.24], [9.201, 5.473, 8.576], [6.692, 8.982, 14.96], [5.149, 8.423, 13.065], [9.889, 12.98, 10.406], [6.682, 3.6, 11.107]], "Ge": [[7.638, 10.147, 11.4], [7.05, 13.973, 4.876], [8.338, 2.076, 1.666], [2.038, 4.714, 5.379], [0.297, 6.206, 10.15], [9.459, 2.123, 5.418], [7.66, 0.444, 8.194], [0.65, 3.448, 9.192], [12.877, 5.73, 9.03], [5.365, 0.151, 1.296], [11.01, 9.697, 4.272], [2.626, 1.174, 6.533], [12.944, 13.75, 12.855], [6.667, 10.541, 7.644], [13.415, 10.307, 1.88], [8.992, 3.624, 10.246], [0.815, 11.066, 1.691], [4.605, 7.523, 6.514], [3.868, 14.748, 12.82]], "Te": [[2.4, 0.414, 10.773], [13.159, 3.287, 10.306], [11.955, 11.998, 3.282], [12.998, 8.866, 8.141], [10.665, 10.041, 6.891], [0.229, 12.748, 7.465], [4.554, 10.132, 6.15], [13.304, 8.443, 3.791], [11.711, 1.837, 7.047], [1.754, 11.04, 4.133], [10.074, 10.362, 10.481], [4.271, 14.195, 6.901], [1.183, 12.035, 11.677], [9.864, 1.249, 9.58], [2.521, 9.323, 0.72], [7.411, 2.763, 6.813], [6.132, 1.788, 3.18], [9.268, 8.372, 2.748], [6.802, 9.052, 3.848], [0.108, 14.787, 3.193], [13.461, 0.832, 14.258], [6.062, 6.36, 4.688], [7.688, 14.887, 0.141], [14.114, 5.15, 12.278], [11.762, 13.947, 6.927], [1.994, 7.174, 6.448], [7.959, 8.26, 7.788], [2.951, 5.886, 10.798], [10.378, 13.401, 12.938], [2.364, 8.344, 3.445], [7.116, 12.183, 2.832], [10.725, 6.846, 10.28], [13.566, 14.631, 10.514], [3.14, 5.028, 2.916], [4.314, 6.025, 13.845], [3.062, 8.612, 10.037], [6.439, 14.742, 11.995], [5.697, 6.949, 8.807], [3.385, 12.194, 13.308], [9.664, 1.904, 13.319], [9.466, 4.114, 3.79], [0.922, 4.116, 1.467], [2.725, 12.717, 8.693], [0.434, 1.03, 7.923], [12.237, 7.768, 13.551], [8.342, 12.281, 6.734], [8.58, 7.523, 13.839], [3.608, 3.534, 7.164], [7.979, 4.171, 0.028], [10.275, 4.54, 12.32], [5.805, 11.341, 9.971], [14.068, 11.37, 13.308], [12.106, 3.589, 0.524], [5.762, 1.543, 9.831], [14.743, 10.223, 6.402], [0.31, 8.807, 10.528], [14.893, 7.682, 14.274], [1.194, 13.551, 0.945], [4.508, 12.867, 2.054], [13.36, 2.387, 4.621], [3.699, 1.417, 14.79], [2.232, 1.395, 3.952], [11.893, 14.691, 1.127], [7.261, 11.267, 13.755], [11.248, 5.111, 6.941], [9.561, 14.883, 4.179], [11.592, 10.068, 15.04], [14.48, 4.65, 5.723], [12.331, 5.845, 2.201], [5.833, 5.741, 1.122], [1.807, 2.978, 11.718]]}}, "run_times": ["melt and quench on a learned NEP in LAMMPS, and an anneal on PET-MAD-S 1.6, 6 runs (100 atoms): 865 to 895 s each on 4 vCPUs (AMD EPYC).", "r²SCAN+rVV10 relaxation in VASP, 6 runs (100 atoms): 563 to 1,686 s each on 16 vCPUs (AMD EPYC, Intel Xeon).", "r²SCAN response to a field in VASP, 2 runs (100 atoms): 2,148 to 2,879 s each on 16 vCPUs (AMD EPYC, Intel Xeon).", "r²SCAN+rVV10 force constants in VASP, 2 runs (100 atoms): 689 to 979 s each on 16 vCPUs (AMD EPYC, Intel Xeon).", "r²SCAN+rVV10 elastic constants in VASP, 6 runs (100 atoms): 742 to 2,289 s each on 16 vCPUs (AMD EPYC, Intel Xeon).", "HSE06 levels in VASP, 4 runs (100 atoms): 165 to 339 s each on 16 vCPUs (AMD EPYC, Intel Xeon).", "r²SCAN optical spectrum in VASP, 4 runs (100 atoms): 483 to 895 s each on 16 vCPUs (AMD EPYC).", "r²SCAN response to a field in VASP, with no result, 2 runs: 88 to 146 s each on 16 vCPUs (AMD EPYC)."]}